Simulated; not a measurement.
{"formula": "DyCrO4", "space_group": "I4_122", "property": "lattice thermal conductivity", "of": {"temperature_K": 600}, "method": {"name": "the phonons' Boltzmann equation with three-phonon, four-phonon and isotope scattering but none by spins, and wave-like tunnelling between branches, on forces from r²SCAN+U", "program": "Our DFT code, phono3py 4.13 and FourPhonon 1.3, with our own scripts for the force constants", "known_error": "Our test against measurement left out runs that failed such a check."}, "notes": ["The forces are those of the ferromagnetic state that was calculated, at 0 K. Heat that the spins carry is left out, and so is their scattering of phonons. That scattering would lower the lattice's part, above all where the spins are disordered. In our test at 300 K, MnF₂, MnO and MnTe, and NiO and Fe₂O₃ with a U, came out at 0.7 to 1.4 times their measured conductivities, but Cr₂O₃ at 3.4 times.", "Wavevectors q are in the reciprocal axes of the conventional cell.", "Our tests of these vibrations against measurement had no crystal with a partly filled 4f shell in the core.", "The remaining notes are on the crystal's structure and ground state.", "Dy is calculated as trivalent, with its 4f electrons held in the core, so their moment and levels are left out. Its PAW file is pslibrary's, regenerated with an added f projector that was set by agreement with VASP.", "r²SCAN+U can choose the wrong magnetic order, or give one to a crystal that really has none.", "With a U, an order of the d orbitals can distort a crystal far more than it really does."], "caution": "Some of these results are doubtful; see the notes after them.", "values": {"conductivity_W_per_m_K": null}, "structure": {"cell": {"a": 7.106, "c": 6.232}, "sites": [["Dy", "4a", 0, 0, 0], ["Cr", "4b", 0, 0, 0.5], ["O", "16g", 0.005, 0.6829, 0.9243]], "relaxed_in": "r²SCAN+U (U = 1 eV on Cr)", "starting_structure": "a measured one from the Crystallography Open Database"}, "ground_state": {"method": "r²SCAN+U", "program": "our DFT code", "energy_above_hull_meV_per_atom": 0, "magnetic_order_without_4f_moments": "ferromagnetic"}, "notes_on_the_results": {"notes": ["Those differ slightly, which adds to the error of any difference between the runs, and can by itself fail a check.", "The conductivity isn't settled, since the fitted force constants miss the harmonic forces by 7.5%, where the limit is 5%. That is a failure of the fit, which in a magnet or a metal can come of the electrons changing their state as the atoms move.", "The fitted force constants miss the cubic forces by 28.3%, where the limit is 25%. That is a failure of the fit, which in a magnet or a metal can come of the electrons changing their state as the atoms move. The solution itself came to 3.05 W/(m K), as a mean over directions. That and the figures below may be far off, and count as no values. The force constants were fitted to the forces in 118 randomly displaced supercells, with Born charges found by perturbation theory in our DFT code with PBEsol+U, on the crystal as relaxed in that, with a U of 2.8 eV on Cr.", "By direction, the solution came to 2.69 W/(m K) in the plane of a and b, and 3.76 along c.", "The heat capacity is 2.90 MJ/(m³ K). In displacements as large as classical thermal motion's, the cubic forces are 23% of the harmonic ones. The strongest bonds set that figure, which says little of a loosely held atom. Over all the modes, most of which carry little heat, the phonons' widths are on average 6.1% of their frequencies. Four-phonon collisions make 11% of the scattering of those that carry the heat.", "Half of the heat is carried by phonons below 64 cm⁻¹, and nine tenths below 224, in a spectrum that reaches 942 and whose widest gap runs from 453 to 719. Half is carried by free paths of over 13 nm, in modes that hold 1.0% of the heat capacity. Half is carried by phonons that are faster than 2.9 km/s, and half by those that live longer than 3.7 ps. These medians follow whichever modes still carry the heat, so more scattering can raise them.", "By frequency, in steps of 100 cm⁻¹ from zero, the shares of the heat are 77, 12, 2, 3, 0, 0, 0 and 2%, with 3% above 800. By branch, counted from the lowest at each wavevector, the first 6 carry 30, 28, 21, 1, 2 and 2%, and the other 30 together 16%.", "These are the 8 modes with the largest shares of the heat on this mesh of 686 wavevectors, each with its number of equivalent wavevectors, its frequency, speed and lifetime, and their joint share: branch 3 at q = (1/7, 0, 1/7), ×8, 65 cm⁻¹, 6.3 km/s, 5.9 ps, 4.6%; branch 2 at q = (1/7, 0, 0), ×4, 20 cm⁻¹, 2.8 km/s, 48 ps, 4.0%; branch 3 at q = (1/7, 0, 0), ×4, 42 cm⁻¹, 6.1 km/s, 10 ps, 3.9%; branch 3 at q = (1/7, 1/7, 1/7), ×8, 71 cm⁻¹, 5.8 km/s, 5.0 ps, 2.9%; branch 2 at q = (1/7, 0, 1/7), ×8, 40 cm⁻¹, 4.0 km/s, 8.8 ps, 2.7%; branch 3 at q = (0, 0, 1/7), ×2, 57 cm⁻¹, 7.2 km/s, 7.2 ps, 2.3%; branch 1 at q = (1/7, 0, 1/7), ×8, 25 cm⁻¹, 2.6 km/s, 17 ps, 2.3%; branch 1 at q = (2/7, 1/7, 1/7), ×16, 48 cm⁻¹, 3.7 km/s, 5.4 ps, 2.1%. The modes nearest Γ also stand for the longer waves that the mesh misses, so their shares, and those of the lowest frequencies, depend on the mesh.", "It would be 15% higher without four-phonon scattering, the same with one isotope of each element, and the same by relaxation times. Tunnelling between modes gives 17% of it, or 0.52 W/(m K), which is left out of the shares of the heat above. Our own correction for the longest sound waves, which phono3py's mesh samples poorly, gives 11% of the conductivity. In grains of 100 nm, whose walls scatter every phonon, it is 2.57 W/(m K), or 84% as much. That includes 0.52 W/(m K) of tunnelling, which was calculated again with the walls' scattering added to the modes' widths. Of the heat in those grains, tunnelling aside, half is carried below 71 cm⁻¹ and nine tenths below 305, and the lowest three branches carry 74%. With tunnelling, the conductivity within such a grain is 2.25 W/(m K) along a, 2.25 along b and 3.22 along c. Tunnelling isn't calculated again for the mean values without four-phonon scattering and with one isotope of each element, but is held at 0.52 W/(m K).", "By the fitted force constants, the lowest optical mode at Γ is 84 cm⁻¹, moving the atoms mostly perpendicular to c, with 98% of its kinetic energy on O; and the lowest mode of the waves that double the cell, at the zone-boundary point q = (0, 0, 1), is 54 cm⁻¹, moving the atoms mostly perpendicular to c, with 67% of its kinetic energy on Dy, 17% on O and 17% on Cr. A mode can be low because its atoms are heavy, so these shares needn't show which atom is held most loosely.", "At 600 K its phonons are strongly damped. Heat then also shifts their frequencies, which is left out, and can change the value by a third or more. The 4f levels of Dy, which scatter phonons and hold heat in a real crystal, are left out.", "A separate calculation of its harmonic spectrum, by frozen waves, found no imaginary mode at its own wavevectors.", "The remaining notes are on the crystal's structure and ground state.", "The crystal's structure is within 0.1 Å of space group I4_1/amd.", "The crystal's relaxation began in space group Imma with 12 atoms in the primitive cell, and didn't keep that symmetry.", "In our tests on oxides of tetravalent or pentavalent Cr, so narrow a gap in r²SCAN with a U was typically a quarter of HSE06's. So it may be several times too narrow, though the only one that we could set against measurement was too wide."]}, "run_times": {"this_property": ["Drawing of randomly displaced supercells: 1 s on 4 vCPUs (Intel Xeon).", "Our DFT code, r²SCAN+U single point, 115 runs (spin-polarised): from 60 s (36 atoms, 45 k-points) to 18 min (60 atoms, 72 k-points) on 16 vCPUs (AMD EPYC), summing to 12 h.", "Our DFT code, r²SCAN+U single point, with its SCF unconverged, 7 runs (spin-polarised): from 14 min (36 atoms, 96 k-points) to 65 min (60 atoms, 72 k-points) on 16 vCPUs (AMD EPYC), summing to 5.8 h.", "Our DFT code, r²SCAN+U single point, 7 runs (spin-polarised): from 15 min (36 atoms, 96 k-points) to 73 min (60 atoms, 72 k-points) on 32 vCPUs, summing to 5.2 h.", "Our DFT code, PBEsol+U single point, 5 runs (12 atoms, spin-polarised): from 8 s (32 k-points, light settings) to 52 s (256 k-points) on 4 vCPUs (Intel Xeon), summing to 1.8 min.", "Our DFT code, PBEsol+U search for the lowest filling of the orbitals, 2 runs (12 atoms, 16 k-points, spin-polarised, light settings): 6 to 48 s each on 4 vCPUs (Intel Xeon).", "Our DFT code, PBEsol+U relaxation, 2 runs (12 atoms, spin-polarised): 28 s (256 k-points, 2 steps) and 51 s (108 k-points, 7 steps) on 16 vCPUs (AMD EPYC).", "Our DFT code, PBEsol+U single point with band energies, 2 runs (12 atoms, 256 k-points, spin-polarised): 18 s (bands at 65 k-points) and 27 s (bands at 160 k-points) on 16 vCPUs (AMD EPYC).", "Our DFT code, PBEsol+U DFPT permittivity and Born charges with their ground state (12 atoms, 256 k-points, 256-point k-mesh for the field's response in a reduced basis, 1,152-point k-mesh for the sum of the electric susceptibility, spin-polarised): 6.1 min on 16 vCPUs (AMD EPYC).", "phono3py and FourPhonon, phonon Boltzmann transport with three-phonon scattering and randomly sampled four-phonon processes, after a fit of force constants to given forces (12 atoms, 686 three-phonon q-points): 3.5 min on 16 vCPUs (AMD EPYC).", "Together these used 457 vCPU-hours."]}}